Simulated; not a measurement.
{"material": "amorphous Si₇₅Al₁₆B₉ oxynitride with 55% N", "family": "silicate glasses and oxynitrides", "design": {"base": "Si", "second": "B", "second_percent": 9, "third": "Al", "third_percent": 16, "fourth": null, "fourth_percent": 0, "nitrogen": 55}, "nominal_atomic_percent": {"Al": 6.48, "B": 3.64, "N": 32.74, "O": 26.79, "Si": 30.36}, "method": "One cell of this glass, which learned potentials quenched from the melt and DFT then relaxed. One cell's values scatter about the glass's. Springs kept the hot anions from pairing. So fast a quench leaves more disorder than a real glass has, and the composition may really crystallise or unmix. VASP then calculated the cells in r²SCAN+rVV10 at one k-point, without spin. A cell counts as relaxed if no force is over 0.15 eV/Å. A learned potential proposes how the ions follow a strain or a field, and directions in which it slides are pinned. That can leave one cell's modulus a fifth too high. The moduli are Voigt's averages, an upper bound. Neighbours are counted within 1.32 times the cation's usual distance to its three nearest anions, and their means are over the cations. The mean bond length averages each kind of bond's median. The formation energy is from the elements' crystals and molecules, whose runs had their own cutoff and k-meshes, with no correction. The electrons' responses are plain r²SCAN's. The spectrum is of independent electrons on a finer mesh, with the empty bands raised by HSE06's shift. Tauc's line is fitted where α is 30,000 to 200,000 per cm, and no gap is given where it ends well below the cells' lowest transitions. The index is at 633 nm, from ε∞ in a finite field, with that spectrum's dispersion.", "check_against_measurements": {"summary": "Against measurements on dense films and bulk glasses of oxides and oxynitrides, this method's mean error, and its root-mean-square error in a change, were: density 1% low and 5% (45 cases); Young's modulus 18% low and 21% (29 cases); index 1% high and 3% (34 cases); dielectric constant κ 3% low and 37% (76 cases); Tauc gap 13% low and 23% (31 cases, and 1 with no value). Over amorphous materials of all sorts, they were 1% high and 2% for 50 bond lengths, and 1% high and 13% for 53 coordination numbers. No formation energy or thermal conductivity was compared.", "properties": {"density": {"bar": "met", "least_change_taken_as_resolved": "12%"}, "Young's modulus": {"bar": "missed, with an error in a change of 21% (23% among films), against a bar of 11% and 64% for predicting no change", "least_change_taken_as_resolved": "26%"}, "refractive index": {"bar": "missed, with an error in a change of 4.1% among films, against a bar of 3.5% and 19% for predicting no change", "least_change_taken_as_resolved": "7%"}, "dielectric constant κ": {"bar": "missed, with an error in a change of 37% (45% among films), against a bar of 15% and 90% for predicting no change", "least_change_taken_as_resolved": "45%"}, "Tauc gap": {"bar": "missed, with an error in a change of 23%, against a bar of 9% and 39% for predicting no change", "least_change_taken_as_resolved": "26%"}, "mean bond length": {"bar": "missed, with an error in a change of 2.7% among films, against a bar of 2% and 22% for predicting no change", "least_change_taken_as_resolved": "4%"}, "mean coordination number": {"bar": "missed, with an error in a change of 13% (15% among films), against a bar of 10% and 69% for predicting no change", "least_change_taken_as_resolved": "17%"}}}, "atoms_in_the_cell": {"Al": 6, "B": 4, "N": 34, "O": 28, "Si": 32}, "density_g_per_cm3": 2.759, "youngs_modulus_gpa": 154.335, "mean_coordination": 3.905, "mean_bond_length_angstrom": 1.696, "formation_energy_ev_per_atom": -1.825, "bulk_modulus_gpa": 98.005, "shear_modulus_gpa": 62.356, "failures": [], "structure_from_the_learned_potential": {"cubic_cell_side_angstrom": 10.687, "positions_angstrom": {"Al": [[5.669, 2.146, 8.698], [6.43, 3.905, 6.566], [4.012, 2.562, 1.716], [9.407, 3.398, 5.469], [6.446, 7.082, 3.328], [9.672, 6.427, 1.983]], "B": [[3.413, 9.652, 6.24], [8.668, 6.203, 4.595], [4.928, 7.975, 5.362], [8.972, 9.267, 7.824]], "N": [[10.683, 4.51, 10.218], [6.547, 2.274, 10.385], [0.854, 6.605, 5.817], [0.747, 0.004, 2.553], [6.298, 7.702, 5.107], [1.444, 1.341, 5.012], [10.278, 8.667, 7.447], [10.453, 7.918, 2.756], [3.832, 6.108, 9.611], [5.064, 5.85, 3.216], [6.643, 6.866, 9.466], [7.691, 10.403, 5.791], [10.599, 9.707, 4.933], [2.48, 2.315, 2.624], [6.665, 4.934, 0.928], [8.996, 7.485, 5.318], [5.112, 0.423, 9.301], [6.713, 10.197, 0.924], [9.336, 6.19, 8.059], [5.189, 9.157, 2.655], [4.666, 3.669, 8.504], [6.645, 0.959, 3.539], [8.926, 0.02, 8.169], [4.736, 4.326, 5.848], [2.186, 8.912, 6.237], [4.403, 9.285, 5.244], [0.44, 2.228, 8.462], [0.467, 3.648, 5.937], [5.33, 3.225, 2.766], [6.796, 2.164, 7.328], [2.373, 8.281, 3.527], [0.531, 2.42, 0.719], [7.775, 8.382, 7.55], [8.968, 6.439, 0.269]], "O": [[8.709, 3.211, 1.142], [2.53, 5.118, 4.5], [2.486, 4.973, 7.127], [8.975, 5.031, 5.092], [0.789, 0.326, 7.215], [8.116, 4.353, 9.512], [4.761, 8.366, 10.68], [9.399, 1.198, 3.949], [8.333, 9.453, 3.495], [2.744, 9.542, 9.268], [8.171, 6.409, 3.301], [2.465, 3.574, 9.778], [4.376, 1.896, 4.75], [4.185, 4.109, 0.779], [3.879, 6.961, 5.372], [0.316, 10.389, 9.825], [6.74, 7.463, 1.492], [6.954, 5.551, 7.049], [4.783, 8.43, 8.192], [7.034, 3.226, 4.944], [3.308, 0.091, 3.408], [3.755, 10.578, 7.147], [1.598, 8.777, 0.866], [9.201, 1.941, 6.367], [2.768, 2.476, 6.925], [4.863, 0.994, 1.379], [2.37, 0.581, 0.495], [10.423, 4.87, 2.264]], "Si": [[5.37, 4.674, 1.977], [7.584, 6.667, 8.02], [5.85, 2.435, 4.13], [7.482, 3.579, 0.146], [10.514, 0.641, 8.595], [3.784, 9.295, 3.64], [10.115, 7.079, 6.787], [5.875, 0.074, 2.363], [1.489, 4.974, 5.83], [1.181, 2.178, 6.673], [5.807, 8.761, 1.091], [0.652, 9.575, 6.472], [4.17, 5.35, 4.646], [8.046, 0.251, 4.199], [1.466, 1.342, 1.635], [1.765, 9.955, 10.44], [3.674, 3.834, 7.119], [4.174, 9.924, 8.586], [2.912, 1.537, 4.09], [1.12, 8.925, 2.412], [5.944, 0.756, 0.014], [9.427, 5.404, 9.606], [10.239, 3.781, 1.085], [7.468, 8.672, 5.916], [4.912, 7.282, 9.397], [0.928, 3.134, 9.825], [7.998, 1.036, 7.011], [0.241, 0.501, 4.113], [9.64, 8.593, 4.06], [2.173, 7.587, 5.14], [3.815, 4.503, 9.79], [7.282, 6.376, 0.27]]}}, "structure_relaxed_by_dft": {"cubic_cell_side_angstrom": 10.687, "positions_angstrom": {"Al": [[5.663, 2.148, 8.696], [6.432, 3.912, 6.554], [4.01, 2.567, 1.713], [9.404, 3.403, 5.463], [6.461, 7.052, 3.33], [9.677, 6.421, 1.993]], "B": [[3.409, 9.646, 6.238], [8.67, 6.213, 4.614], [4.945, 7.979, 5.371], [8.971, 9.274, 7.828]], "N": [[10.681, 4.507, 10.229], [6.558, 2.271, 10.372], [0.849, 6.604, 5.823], [0.76, 10.682, 2.556], [6.31, 7.71, 5.087], [1.453, 1.329, 5.009], [10.277, 8.678, 7.453], [10.455, 7.914, 2.762], [3.819, 6.112, 9.61], [5.054, 5.85, 3.215], [6.639, 6.867, 9.474], [7.704, 10.411, 5.784], [10.604, 9.702, 4.935], [2.482, 2.302, 2.616], [6.666, 4.934, 0.929], [8.994, 7.499, 5.331], [5.126, 0.418, 9.296], [6.713, 10.198, 0.932], [9.328, 6.204, 8.071], [5.182, 9.148, 2.651], [4.657, 3.67, 8.513], [6.643, 0.96, 3.532], [8.919, 0.033, 8.167], [4.734, 4.318, 5.843], [2.187, 8.901, 6.243], [4.416, 9.286, 5.251], [0.443, 2.233, 8.466], [0.468, 3.638, 5.928], [5.335, 3.226, 2.763], [6.779, 2.173, 7.314], [2.375, 8.287, 3.53], [0.525, 2.414, 0.721], [7.766, 8.393, 7.552], [8.97, 6.44, 0.28]], "O": [[8.704, 3.202, 1.145], [2.524, 5.137, 4.5], [2.483, 4.97, 7.126], [8.976, 5.042, 5.116], [0.778, 0.343, 7.201], [8.119, 4.362, 9.521], [4.767, 8.355, 0.004], [9.404, 1.191, 3.94], [8.329, 9.45, 3.493], [2.754, 9.536, 9.269], [8.188, 6.416, 3.304], [2.459, 3.574, 9.792], [4.375, 1.904, 4.744], [4.195, 4.106, 0.774], [3.888, 6.958, 5.38], [0.32, 10.389, 9.806], [6.739, 7.452, 1.502], [6.942, 5.56, 7.052], [4.792, 8.429, 8.193], [7.045, 3.233, 4.934], [3.341, 0.093, 3.403], [3.749, 10.579, 7.146], [1.591, 8.778, 0.86], [9.197, 1.949, 6.363], [2.77, 2.472, 6.931], [4.869, 1.008, 1.368], [2.37, 0.578, 0.485], [10.416, 4.859, 2.279]], "Si": [[5.371, 4.674, 1.978], [7.575, 6.681, 8.02], [5.852, 2.436, 4.129], [7.478, 3.579, 0.148], [10.503, 0.654, 8.591], [3.792, 9.291, 3.648], [10.116, 7.089, 6.798], [5.857, 0.068, 2.369], [1.478, 4.973, 5.831], [1.18, 2.175, 6.668], [5.818, 8.758, 1.097], [0.657, 9.575, 6.476], [4.168, 5.354, 4.65], [8.044, 0.254, 4.189], [1.464, 1.333, 1.631], [1.762, 9.952, 10.431], [3.674, 3.832, 7.121], [4.178, 9.926, 8.578], [2.914, 1.532, 4.085], [1.123, 8.917, 2.413], [5.959, 0.751, 0.008], [9.433, 5.414, 9.618], [10.239, 3.775, 1.092], [7.473, 8.681, 5.913], [4.91, 7.282, 9.399], [0.922, 3.134, 9.832], [7.991, 1.041, 7.007], [0.244, 0.493, 4.113], [9.64, 8.594, 4.062], [2.173, 7.576, 5.14], [3.809, 4.504, 9.795], [7.286, 6.377, 0.275]]}}, "run_times": ["melt and quench on the learned potential PET-MAD-S 1.6 (with VASP's single points, to correct its pressure), 6 runs (96 to 104 atoms): 4,432 to 6,061 s each on 4 vCPUs (AMD EPYC).", "r²SCAN+rVV10 relaxation in VASP, 6 runs (96 to 104 atoms): 182 to 518 s each on 16 vCPUs (AMD EPYC, Intel Xeon).", "r²SCAN response to a field in VASP, 4 runs (96 to 104 atoms): 599 to 796 s each on 16 vCPUs (AMD EPYC).", "r²SCAN+rVV10 force constants in VASP, 4 runs (96 to 104 atoms): 474 to 651 s each on 16 vCPUs (AMD EPYC).", "r²SCAN+rVV10 elastic constants in VASP, 6 runs (96 to 104 atoms): 591 to 1,126 s each on 16 vCPUs (AMD EPYC).", "HSE06 levels in VASP, 4 runs (96 to 104 atoms): 69 to 133 s each on 16 vCPUs (AMD EPYC, Intel Xeon).", "r²SCAN optical spectrum in VASP, 4 runs (96 to 104 atoms): 343 to 677 s each on 16 vCPUs (AMD EPYC)."]}